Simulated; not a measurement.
{"series": "Capture at the levels of Ti_Hf in hafnon, HfSiO₄", "what_changes": "the charge", "about": "These values are gathered from the members' own records, and the series may have further members that aren't given here. A pair of members is compared in the methods that have both. The methods disagree on it if two put it in opposite orders, each by more than any stated margin, and it's otherwise too close to tell if one is within that margin. Signs are counted likewise. A percentage is null where the mean size is within the margin. Agreement between methods doesn't show that they're right.", "quantities": [{"quantity": "the level above the valence band, in eV", "methods_and_checks": ["DFT, in supercells of 120 to 224 sites, with the screened hybrid HSE06, r²SCAN with 1/ε∞ of exact exchange (DD-r²SCAN), the middle-range hybrid HISS and plain r²SCAN. Each has its own band edges and its own curves, along the line between the two charges' minima. A small v is a vacancy. HSE06's levels passed their lab check, missing 55 measured ones, mostly in Si, Ge and GaN, by 0.13 eV on average (10% of the gap), while HISS's and r²SCAN's failed it. HSE06's differences within a host missed by 0.14 eV, nearly their own mean size, its only three in oxides were about 0.4 eV too shallow, and no gate oxide or silicon nitride was checked."], "members": [{"member": "(+1/0)", "HSE06": 0.12, "DD-r²SCAN": 0.85, "HISS": 0.62}, {"member": "(0/-1)", "HSE06": 3.78, "DD-r²SCAN": 4.2, "HISS": 3.91, "r²SCAN": 3.4}, {"member": "(-1/-2)", "note": "Its own record has further notes.", "HSE06": 6.37, "DD-r²SCAN": 6.94, "HISS": 6.88, "r²SCAN": 5.58}], "agreement": {"margin": 0.03, "all methods": {"on_each_member's_sign": {"agree": 3, "disagree": 0}, "on_each_pair's_order": {"agree": 3, "disagree": 0}}, "DD-r²SCAN against HSE06": {"on_each_member's_sign": {"agree": 3, "disagree": 0}, "on_each_pair's_order": {"agree": 3, "disagree": 0}, "mean_difference": 0.573, "mean_absolute_difference_as_percent_of_the_mean_size": 16.7, "mean_absolute_difference_in_changes_between_members_as_percent_of_their_mean_size": 5.0}, "HISS against HSE06": {"on_each_member's_sign": {"agree": 3, "disagree": 0}, "on_each_pair's_order": {"agree": 3, "disagree": 0}, "mean_difference": 0.38, "mean_absolute_difference_as_percent_of_the_mean_size": 11.1, "mean_absolute_difference_in_changes_between_members_as_percent_of_their_mean_size": 6.1}, "r²SCAN against HSE06": {"on_each_member's_sign": {"agree": 2, "disagree": 0}, "on_each_pair's_order": {"disagree": 0}, "mean_difference": -0.585, "mean_absolute_difference_as_percent_of_the_mean_size": 11.5, "mean_absolute_difference_in_changes_between_members_as_percent_of_their_mean_size": 15.8}}}, {"quantity": "the mean of the two charges' relaxation energies, in eV", "methods_and_checks": ["DFT, in supercells of 120 to 224 sites, with the screened hybrid HSE06, r²SCAN with 1/ε∞ of exact exchange (DD-r²SCAN), the middle-range hybrid HISS and plain r²SCAN. Each has its own band edges and its own curves, along the line between the two charges' minima. A small v is a vacancy. These missed their lab check: 20 in HSE06, mostly in GaN, were too large by 0.17 eV on average (53% of their mean), as an offset and not a factor, though changes within a host were good to 28%."], "members": [{"member": "(+1/0)", "note": "HSE06's, DD-r²SCAN's and HISS's rest on an extended curve.", "HSE06": 1.35, "DD-r²SCAN": 1.6, "HISS": 1.68}, {"member": "(0/-1)", "HSE06": 0.96, "DD-r²SCAN": 1.02, "HISS": 1.05, "r²SCAN": 0.87}, {"member": "(-1/-2)", "note": "Its own record has further notes. r²SCAN's rests on an extended curve.", "HSE06": 1.15, "DD-r²SCAN": 1.23, "HISS": 1.26, "r²SCAN": 0.97}], "agreement": {"margin": 0.03, "all methods": {"on_each_member's_sign": {"agree": 3, "disagree": 0}, "on_each_pair's_order": {"agree": 3, "disagree": 0}}, "DD-r²SCAN against HSE06": {"on_each_member's_sign": {"agree": 3, "disagree": 0}, "on_each_pair's_order": {"agree": 3, "disagree": 0}, "mean_difference": 0.13, "mean_absolute_difference_as_percent_of_the_mean_size": 11.3, "mean_absolute_difference_in_changes_between_members_as_percent_of_their_mean_size": 48.7}, "HISS against HSE06": {"on_each_member's_sign": {"agree": 3, "disagree": 0}, "on_each_pair's_order": {"agree": 3, "disagree": 0}, "mean_difference": 0.177, "mean_absolute_difference_as_percent_of_the_mean_size": 15.3, "mean_absolute_difference_in_changes_between_members_as_percent_of_their_mean_size": 61.5}, "r²SCAN against HSE06": {"on_each_member's_sign": {"agree": 2, "disagree": 0}, "on_each_pair's_order": {"disagree": 0}, "mean_difference": -0.135, "mean_absolute_difference_as_percent_of_the_mean_size": 12.8, "mean_absolute_difference_in_changes_between_members_as_percent_of_their_mean_size": 47.4}}}, {"quantity": "the classical barrier to capturing an electron, in eV, where the level is in the gap and the curves give one under 2.5", "methods_and_checks": ["DFT, in supercells of 120 to 224 sites, with the screened hybrid HSE06, r²SCAN with 1/ε∞ of exact exchange (DD-r²SCAN), the middle-range hybrid HISS and plain r²SCAN. Each has its own band edges and its own curves, along the line between the two charges' minima. A small v is a vacancy. These missed their lab check: half of 16 in HSE06 were 0.12 to 2.3 eV where the measured activation energy is under 0.09, so a high one doesn't show that the real capture is slow."], "members": [{"member": "(+1/0)", "note": "HSE06's is over 2.5."}, {"member": "(0/-1)"}, {"member": "(-1/-2)", "note": "Its own record has further notes. HSE06's, DD-r²SCAN's, HISS's and r²SCAN's rest on an extended curve.", "HSE06": 0.02, "DD-r²SCAN": 0.02, "HISS": 0.0, "r²SCAN": 0.07}]}, {"quantity": "the classical barrier to capturing a hole, in eV, where the level is in the gap and the curves give one under 2.5", "methods_and_checks": ["DFT, in supercells of 120 to 224 sites, with the screened hybrid HSE06, r²SCAN with 1/ε∞ of exact exchange (DD-r²SCAN), the middle-range hybrid HISS and plain r²SCAN. Each has its own band edges and its own curves, along the line between the two charges' minima. A small v is a vacancy. These missed their lab check: half of 16 in HSE06 were 0.12 to 2.3 eV where the measured activation energy is under 0.09, so a high one doesn't show that the real capture is slow."], "members": [{"member": "(+1/0)", "note": "HSE06's, DD-r²SCAN's and HISS's rest on an extended curve.", "DD-r²SCAN": 0.09}, {"member": "(0/-1)"}, {"member": "(-1/-2)", "note": "Its own record has further notes. HSE06's is over 2.5."}]}]}